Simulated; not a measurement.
{"material": "P6₃/mmc La(0001) on Pmmn RuB₂(110)", "family": "joints between two conductors", "design": {"substrate": "RuB2", "film": "La", "fit": 1}, "method": "One abrupt interface between two stoichiometric slabs in vacuum, at 0 K, with the film strained to the substrate. Indices are on the axes of each space group's standard setting. Each crystal was relaxed beforehand in r²SCAN+rVV10 in VASP. The learned potential PET-MAD ranked its faces and endings, and with D3 chose the arrangement, and but for magnetic metals and some other magnets set the film's thinning and inner displacements and each slab's far face, which DFT holds as they are. r²SCAN+rVV10 in our DFT code (PAW, 480 eV, dipole correction) relaxed up to 6 Å on each side of the interface, and the same atoms of each slab alone, for up to three pairs of endings. The values are those of the pair with the highest work of separation less the cost of its two cuts, which is the potential's less what the bare slabs gain in DFT.", "check_against_measurements": {"summary": "The works were compared with published values for 30 pairs. The 6 pairs of solid elements, whose values rest on estimated surface energies, were 0.27 J/m² off (root mean square), but the 24 of a metal on a carbide, nitride or boride, mostly measured as liquid drops and then raised by 28% (the median by which the solid metals' calculated surface energies exceed their liquids' measured surface tensions), were 1.3 J/m² too high on average, and their differences hardly beat predicting none (1.15 against 1.26 J/m²). The work functions of 41 faces, nearly all of elements, were 0.31 eV off, and 0.11 eV too low on average. Works between other compounds, and the distance, are unchecked. About a fifth of the library was added after this comparison: most of its magnets, ordered alloys and semimetals, every crystal of over 24 atoms, and those with Pr, Nd or a noble gas.", "properties": {"work of separation": {"bar": "missed, with an error in a change of 1.18 J/m², against a bar of 0.45 and 1.44 for predicting no change", "least_change_taken_as_resolved": "1.45 J/m²"}, "contact potential": {"bar": "missed, with an error in a change of 0.41 eV, against a bar of 0.30 and 0.82 for predicting no change", "least_change_taken_as_resolved": "0.45 eV"}}}, "warnings": ["Nothing tests how far the two crystals would react in time, or whether this interface could be grown. Other faces, endings or oxygen contents can give very different values."], "caution": "Some of these results are doubtful; see the notes after them.", "substrate": {"formula": "RuB2", "space_group": "Pmmn", "lattice_lengths_A": [2.861, 4.645, 4.038], "face": "(110)", "cells_in_the_ending": 1, "outer_planes_before_relaxing": "B₂, Ru₂ at 0.5 Å, B₂ at 1.0 Å, B₂ at 2.4 Å", "on_the_relaxed_bare_face": "each element's outermost atom lies at a depth of 0.0 Å for B and 0.4 Å for Ru", "bare_work_function_eV": 5.39}, "film": {"formula": "La", "space_group": "P6_3/mmc", "lattice_lengths_A": [3.75, 3.75, 11.956], "face": "(0001)", "cells_in_the_ending": 1, "outer_planes_before_relaxing": "La, La at 3.0 Å", "note": "The lattice lengths are the unstrained crystal's, and the bare levels the strained film's.", "bare_work_function_eV": 3.43}, "fit": "11 cells of La(0001) on 6 of RuB₂(110), with [14-50] along [1-12], in 132.2 Å² and 224 atoms; the film is strained by +0.5% and −1.9% in the plane and +0.9% along its normal", "values": {"work_of_separation_J_per_m2": 3.34, "shortest_distance_across_A": 2.64, "contact_potential_eV": -1.95}, "standard_errors": {}, "definitions": {"work_of_separation_J_per_m2": "The energy to part the interface into two relaxed slabs, with the film still strained.", "shortest_distance_across_A": "The shortest distance between an atom of the substrate and one of the film.", "contact_potential_eV": "The film's work function less the substrate's, on the bare faces that join."}, "search": ["the learned potential PET-MAD, with D3's dispersion, relaxed 32 placings, and has a work of separation of 3.42 J/m² for this one", "RuB₂ ends, before relaxing and in one cell of its face, in B₂, Ru₂ at 0.5 Å, B₂ at 1.0 Å, B₂ at 2.4 Å", "La ends, before relaxing and in one cell of its face, in La, La at 3.0 Å"], "other_endings": [], "bonding": "shortest distance across 2.64 Å (La–B, the film's atom first); contacts within 1.17 times their covalent radii and 0.7 Å of both atoms' shortest: La–B 31.0 per nm² at 2.64–3.37 Å, La–Ru 13.6 per nm² at 2.93–3.42 Å", "structure": {"cell_A": [[8.075, 5.455, 0.0], [-8.075, 10.911, 0.0], [0.0, 0.0, 34.56]], "symbols": "B B Ru Ru B B B B Ru Ru B B B B Ru Ru B B B B Ru Ru B B B B Ru Ru B B B B Ru Ru B B B B Ru Ru B B B B Ru Ru B B B B Ru Ru B B B B Ru Ru B B B B Ru Ru B B B B Ru Ru B B B B Ru Ru B B B B Ru Ru B B B B Ru Ru B B B B Ru Ru B B B B Ru Ru B B B B Ru Ru B B B B Ru Ru B B B B Ru Ru B B B B Ru Ru B B B B Ru Ru B B B B Ru Ru B B B B Ru Ru B B B B Ru Ru B B B B Ru Ru B B B B Ru Ru B B B B Ru Ru B B B B Ru Ru B B B B Ru Ru B B La La La La La La La La La La La La La La La La La La La La La La La La La La La La La La La La La La La La La La La La La La La La", "substrate_atoms": 180, "positions_from_the_learned_potential_A": [[-1.43, 6.91, 6.64], [-2.6, 9.64, 6.64], [-3.42, 6.07, 7.03], [-0.61, 8.8, 7.03], [-2.59, 8.02, 7.3], [-1.44, 10.75, 7.3], [-1.46, 8.4, 8.92], [-2.57, 5.67, 8.92], [-3.42, 7.63, 9.44], [-0.61, 10.36, 9.44], [-2.57, 9.57, 9.88], [-1.47, 6.84, 9.88], [-1.46, 9.91, 11.36], [-2.58, 7.18, 11.36], [-3.42, 9.14, 11.83], [-0.62, 6.41, 11.83], [-2.58, 5.64, 12.31], [-1.46, 8.36, 12.31], [-1.47, 5.98, 13.78], [-2.57, 8.7, 13.79], [-3.43, 10.65, 14.25], [-0.61, 7.92, 14.27], [-2.56, 7.14, 14.76], [-1.48, 9.88, 14.74], [-1.46, 7.48, 16.31], [-2.6, 10.22, 16.28], [-3.42, 6.67, 16.65], [-0.63, 9.46, 16.65], [-2.64, 8.62, 17.16], [-1.4, 5.86, 17.22], [-1.43, 12.36, 6.64], [5.48, 4.18, 6.64], [-3.42, 11.52, 7.03], [-0.61, 14.25, 7.03], [-2.59, 13.48, 7.3], [6.64, 5.3, 7.3], [-1.46, 13.85, 8.92], [-2.57, 11.12, 8.92], [-3.42, 13.08, 9.44], [-0.61, 15.81, 9.44], [5.51, 4.12, 9.88], [-1.47, 12.3, 9.88], [-1.46, 15.36, 11.36], [-2.58, 12.64, 11.36], [4.66, 3.68, 11.83], [-0.62, 11.86, 11.83], [-2.58, 11.09, 12.31], [-1.46, 13.82, 12.31], [-1.47, 11.43, 13.79], [-2.57, 14.15, 13.78], [4.64, 5.19, 14.23], [-0.61, 13.38, 14.26], [-2.56, 12.6, 14.74], [-1.48, 15.33, 14.73], [-1.46, 12.99, 16.3], [5.46, 4.75, 16.26], [-3.4, 12.18, 16.63], [-0.62, 14.94, 16.63], [-2.63, 14.13, 17.22], [-1.41, 11.37, 17.13], [-5.47, 12.36, 6.64], [1.44, 4.18, 6.64], [0.62, 0.61, 7.03], [3.42, 3.34, 7.03], [1.45, 2.57, 7.3], [2.6, 5.3, 7.3], [2.58, 2.94, 8.92], [-6.61, 11.12, 8.92], [0.62, 2.17, 9.44], [3.42, 4.9, 9.44], [1.47, 4.12, 9.88], [-5.5, 12.3, 9.88], [2.58, 4.45, 11.36], [1.46, 1.73, 11.36], [0.62, 3.68, 11.83], [-4.66, 11.86, 11.83], [-6.61, 11.09, 12.31], [2.58, 2.91, 12.31], [-5.51, 11.43, 13.78], [1.47, 3.24, 13.78], [0.61, 5.2, 14.24], [3.43, 2.46, 14.25], [1.47, 1.69, 14.74], [2.56, 4.42, 14.71], [2.61, 2.04, 16.26], [1.45, 4.8, 16.24], [0.62, 1.3, 16.68], [3.42, 4.02, 16.62], [1.45, 3.19, 17.0], [-5.43, 11.39, 17.14], [2.6, 6.91, 6.64], [1.44, 9.64, 6.64], [0.62, 6.07, 7.03], [3.42, 8.8, 7.03], [1.45, 8.02, 7.3], [2.6, 10.75, 7.3], [2.58, 8.4, 8.92], [1.46, 5.67, 8.92], [0.62, 7.63, 9.44], [3.42, 10.36, 9.44], [1.47, 9.57, 9.88], [2.57, 6.84, 9.88], [2.58, 9.91, 11.36], [1.46, 7.18, 11.36], [0.62, 9.14, 11.83], [3.42, 6.41, 11.83], [1.46, 5.64, 12.31], [2.58, 8.36, 12.31], [2.56, 5.98, 13.78], [1.46, 8.7, 13.78], [0.6, 10.65, 14.25], [3.42, 7.93, 14.25], [1.47, 7.15, 14.74], [2.56, 9.88, 14.74], [2.56, 7.51, 16.28], [1.44, 10.22, 16.26], [0.6, 6.73, 16.64], [3.42, 9.45, 16.66], [1.4, 8.64, 17.14], [2.6, 5.9, 17.15], [2.6, 12.36, 6.64], [-6.64, 9.64, 6.64], [0.62, 11.52, 7.03], [-4.65, 8.8, 7.03], [1.45, 13.48, 7.3], [-5.48, 10.75, 7.3], [-5.5, 8.4, 8.92], [1.46, 11.12, 8.92], [0.62, 13.08, 9.44], [-4.65, 10.36, 9.44], [-6.61, 9.57, 9.88], [2.57, 12.3, 9.88], [-5.5, 9.91, 11.36], [1.46, 12.64, 11.36], [0.62, 14.59, 11.83], [-4.66, 6.41, 11.83], [1.46, 11.09, 12.31], [-5.5, 8.36, 12.31], [2.57, 11.43, 13.78], [1.47, 14.16, 13.78], [-7.47, 10.66, 14.26], [-4.64, 7.93, 14.26], [1.48, 12.61, 14.73], [-5.52, 9.88, 14.74], [-5.5, 7.53, 16.27], [-6.62, 10.24, 16.29], [0.61, 12.18, 16.62], [-4.67, 9.47, 16.64], [1.4, 14.1, 17.18], [2.61, 11.37, 17.04], [6.64, 6.91, 6.64], [-2.6, 4.18, 6.64], [4.66, 6.07, 7.03], [-0.61, 3.34, 7.03], [5.48, 8.02, 7.3], [-1.44, 5.3, 7.3], [-1.46, 2.94, 8.92], [5.5, 5.67, 8.92], [4.65, 7.63, 9.44], [-0.61, 4.9, 9.44], [-2.57, 4.12, 9.88], [6.61, 6.84, 9.88], [-1.46, 4.45, 11.36], [5.5, 7.18, 11.36], [4.66, 9.14, 11.83], [-0.62, 0.95, 11.83], [5.5, 5.64, 12.31], [-1.46, 2.91, 12.31], [6.6, 5.96, 13.77], [5.51, 8.7, 13.77], [-3.43, 5.19, 14.25], [-0.6, 2.46, 14.2], [5.51, 7.14, 14.69], [-1.47, 4.42, 14.71], [-1.44, 2.03, 16.21], [-2.56, 4.79, 16.28], [4.64, 6.73, 16.59], [-0.63, 3.94, 16.58], [5.46, 8.59, 16.92], [6.67, 5.92, 16.94], [-2.65, 8.32, 27.92], [-4.41, 9.64, 25.14], [-0.72, 11.01, 22.4], [-2.97, 10.33, 19.24], [-1.19, 4.84, 27.92], [-2.94, 6.17, 25.14], [0.79, 7.58, 22.24], [-1.14, 7.67, 19.26], [0.28, 1.37, 27.92], [-1.47, 2.7, 25.14], [2.53, 4.31, 22.3], [0.94, 4.73, 19.13], [-0.45, 11.29, 27.92], [-2.2, 12.62, 25.14], [-6.33, 8.62, 21.83], [-1.01, 13.12, 19.23], [1.02, 7.82, 27.92], [-0.74, 9.14, 25.14], [2.99, 10.48, 22.26], [1.17, 10.43, 19.21], [2.48, 4.35, 27.92], [0.73, 5.67, 25.14], [4.74, 7.14, 22.49], [2.72, 7.58, 19.27], [-4.12, 11.79, 27.92], [2.2, 2.2, 25.14], [-1.89, 14.67, 21.94], [3.16, 2.38, 19.17], [-6.32, 8.81, 27.92], [-0.0, 15.59, 25.14], [-4.24, 11.72, 21.92], [-7.0, 10.52, 19.23], [3.22, 10.8, 27.92], [1.47, 12.12, 25.14], [-3.02, 8.01, 22.43], [-5.03, 7.55, 19.16], [4.69, 7.32, 27.92], [2.93, 8.65, 25.14], [-1.29, 4.71, 22.42], [-2.74, 4.44, 19.28], [-1.92, 14.76, 27.92], [4.4, 5.18, 25.14], [-0.01, 1.62, 21.86], [5.22, 5.29, 19.19]], "relaxed_positions_A": [[-1.43, 6.91, 6.64], [-2.6, 9.64, 6.64], [-3.42, 6.07, 7.03], [-0.61, 8.8, 7.03], [-2.59, 8.02, 7.3], [-1.44, 10.75, 7.3], [-1.46, 8.4, 8.92], [-2.57, 5.67, 8.92], [-3.42, 7.63, 9.44], [-0.61, 10.36, 9.44], [-2.57, 9.57, 9.88], [-1.47, 6.84, 9.88], [-1.46, 9.91, 11.36], [-2.58, 7.18, 11.36], [-3.42, 9.14, 11.83], [-0.62, 6.41, 11.83], [-2.58, 5.64, 12.31], [-1.46, 8.36, 12.31], [-1.48, 6.0, 13.79], [-2.57, 8.71, 13.8], [-3.43, 10.65, 14.26], [-0.61, 7.92, 14.27], [-2.57, 7.16, 14.78], [-1.48, 9.89, 14.76], [-1.47, 7.5, 16.35], [-2.57, 10.24, 16.33], [-3.42, 6.72, 16.68], [-0.63, 9.48, 16.67], [-2.61, 8.66, 17.24], [-1.44, 5.88, 17.24], [-1.43, 12.36, 6.64], [5.48, 4.18, 6.64], [-3.42, 11.52, 7.03], [-0.61, 14.25, 7.03], [-2.59, 13.48, 7.3], [6.64, 5.3, 7.3], [-1.46, 13.85, 8.92], [-2.57, 11.12, 8.92], [-3.42, 13.08, 9.44], [-0.61, 15.81, 9.44], [5.51, 4.12, 9.88], [-1.47, 12.3, 9.88], [-1.46, 15.36, 11.36], [-2.58, 12.64, 11.36], [4.66, 3.68, 11.83], [-0.62, 11.86, 11.83], [-2.58, 11.09, 12.31], [-1.46, 13.82, 12.31], [-1.47, 11.44, 13.8], [-2.56, 14.16, 13.79], [4.64, 5.19, 14.24], [-0.6, 13.39, 14.25], [-2.54, 12.62, 14.76], [-1.47, 15.34, 14.75], [-1.44, 13.01, 16.33], [5.5, 4.79, 16.29], [-3.38, 12.23, 16.67], [-0.61, 14.99, 16.67], [-2.59, 14.18, 17.27], [-1.41, 11.41, 17.19], [-5.47, 12.36, 6.64], [1.44, 4.18, 6.64], [0.62, 0.61, 7.03], [3.42, 3.34, 7.03], [1.45, 2.57, 7.3], [2.6, 5.3, 7.3], [2.58, 2.94, 8.92], [-6.61, 11.12, 8.92], [0.62, 2.17, 9.44], [3.42, 4.9, 9.44], [1.47, 4.12, 9.88], [-5.5, 12.3, 9.88], [2.58, 4.45, 11.36], [1.46, 1.73, 11.36], [0.62, 3.68, 11.83], [-4.66, 11.86, 11.83], [-6.61, 11.09, 12.31], [2.58, 2.91, 12.31], [-5.5, 11.43, 13.79], [1.47, 3.25, 13.78], [0.6, 5.2, 14.23], [3.45, 2.47, 14.24], [1.48, 1.7, 14.74], [2.56, 4.43, 14.71], [2.63, 2.05, 16.26], [1.46, 4.8, 16.26], [0.63, 1.36, 16.67], [3.44, 4.05, 16.61], [1.5, 3.2, 17.03], [-5.42, 11.44, 17.23], [2.6, 6.91, 6.64], [1.44, 9.64, 6.64], [0.62, 6.07, 7.03], [3.42, 8.8, 7.03], [1.45, 8.02, 7.3], [2.6, 10.75, 7.3], [2.58, 8.4, 8.92], [1.46, 5.67, 8.92], [0.62, 7.63, 9.44], [3.42, 10.36, 9.44], [1.47, 9.57, 9.88], [2.57, 6.84, 9.88], [2.58, 9.91, 11.36], [1.46, 7.18, 11.36], [0.62, 9.14, 11.83], [3.42, 6.41, 11.83], [1.46, 5.64, 12.31], [2.58, 8.36, 12.31], [2.56, 5.99, 13.79], [1.46, 8.71, 13.8], [0.6, 10.65, 14.26], [3.42, 7.93, 14.25], [1.47, 7.16, 14.76], [2.56, 9.89, 14.76], [2.55, 7.51, 16.32], [1.45, 10.22, 16.32], [0.61, 6.72, 16.67], [3.41, 9.46, 16.68], [1.41, 8.65, 17.22], [2.57, 5.9, 17.15], [2.6, 12.36, 6.64], [-6.64, 9.64, 6.64], [0.62, 11.52, 7.03], [-4.65, 8.8, 7.03], [1.45, 13.48, 7.3], [-5.48, 10.75, 7.3], [-5.5, 8.4, 8.92], [1.46, 11.12, 8.92], [0.62, 13.08, 9.44], [-4.65, 10.36, 9.44], [-6.61, 9.57, 9.88], [2.57, 12.3, 9.88], [-5.5, 9.91, 11.36], [1.46, 12.64, 11.36], [0.62, 14.59, 11.83], [-4.66, 6.41, 11.83], [1.46, 11.09, 12.31], [-5.5, 8.36, 12.31], [2.56, 11.44, 13.8], [1.48, 14.17, 13.8], [-7.46, 10.66, 14.27], [-4.64, 7.93, 14.26], [1.48, 12.62, 14.76], [-5.51, 9.89, 14.77], [-5.5, 7.54, 16.32], [-6.59, 10.27, 16.34], [0.64, 12.21, 16.67], [-4.65, 9.5, 16.67], [1.44, 14.15, 17.26], [2.59, 11.38, 17.15], [6.64, 6.91, 6.64], [-2.6, 4.18, 6.64], [4.66, 6.07, 7.03], [-0.61, 3.34, 7.03], [5.48, 8.02, 7.3], [-1.44, 5.3, 7.3], [-1.46, 2.94, 8.92], [5.5, 5.67, 8.92], [4.65, 7.63, 9.44], [-0.61, 4.9, 9.44], [-2.57, 4.12, 9.88], [6.61, 6.84, 9.88], [-1.46, 4.45, 11.36], [5.5, 7.18, 11.36], [4.66, 9.14, 11.83], [-0.62, 0.95, 11.83], [5.5, 5.64, 12.31], [-1.46, 2.91, 12.31], [6.61, 5.97, 13.78], [5.5, 8.71, 13.78], [-3.44, 5.2, 14.24], [-0.61, 2.46, 14.21], [5.51, 7.15, 14.71], [-1.48, 4.44, 14.71], [-1.45, 2.05, 16.25], [-2.56, 4.79, 16.29], [4.64, 6.76, 16.63], [-0.62, 3.97, 16.57], [5.49, 8.62, 17.02], [6.67, 5.96, 17.06], [-2.66, 8.66, 28.31], [-4.41, 9.99, 25.53], [-0.8, 11.39, 22.48], [-3.16, 10.48, 19.28], [-1.19, 5.19, 28.31], [-2.95, 6.52, 25.53], [0.81, 7.99, 22.64], [-1.01, 7.59, 19.31], [0.28, 1.72, 28.31], [-1.48, 3.05, 25.53], [2.41, 4.61, 22.36], [0.54, 4.43, 19.22], [-0.46, 11.64, 28.31], [-2.21, 12.96, 25.53], [-6.37, 8.89, 22.32], [-0.82, 13.28, 19.28], [1.01, 8.17, 28.31], [-0.74, 9.49, 25.53], [3.02, 10.88, 22.44], [0.86, 10.38, 19.28], [2.48, 4.7, 28.31], [0.72, 6.02, 25.53], [4.67, 7.5, 22.67], [2.69, 7.49, 19.38], [-4.13, 12.14, 28.31], [2.19, 2.55, 25.53], [-1.93, 14.86, 22.45], [3.39, 2.51, 19.23], [-6.33, 9.16, 28.31], [-0.01, 15.94, 25.53], [-4.44, 11.97, 22.54], [-7.1, 10.72, 19.26], [3.21, 11.14, 28.31], [1.46, 12.47, 25.53], [-2.85, 8.59, 22.52], [-4.88, 7.64, 19.27], [4.68, 7.67, 28.31], [2.93, 9.0, 25.53], [-1.28, 5.06, 22.54], [-2.94, 4.48, 19.28], [-1.93, 15.11, 28.31], [4.4, 5.53, 25.53], [-0.11, 1.75, 22.21], [5.22, 5.37, 19.28]], "largest_force_eV_per_A": 0.187}, "notes_on_the_results": {"warnings": ["The joined cell has rearranged, moving an atom of La in La by 2.4 Å, and another search could end elsewhere.", "Alone, the slab of La has rearranged, moving an atom of La by 2.0 Å. Its bare levels are that slab's, and the work is measured against it.", "Relaxation hadn't settled in the joined cell (0.19 eV/Å)."]}, "run_times": ["structure search with the learned potential PET-MAD and D3 (224 atoms): 571 s on 16 vCPUs (AMD EPYC).", "r²SCAN+rVV10 relaxation of a slab in our DFT code (224 atoms): 4,317 s on 16 vCPUs (Intel Xeon).", "r²SCAN+rVV10 relaxation of a slab in our DFT code, 3 runs (44 to 224 atoms): 889 to 5,136 s each on 16 vCPUs (Intel Xeon).", "r²SCAN+rVV10 single point of a slab in our DFT code (224 atoms): 1,296 s on 60 vCPUs (AMD EPYC).", "r²SCAN+rVV10 relaxation of a slab in our DFT code (180 atoms): 178 s on 16 vCPUs (Intel Xeon).", "r²SCAN+rVV10 single point of a slab in our DFT code (180 atoms): 329 s on 16 vCPUs (Intel Xeon).", "r²SCAN+rVV10 single point of a slab in our DFT code (44 atoms): 406 s on 16 vCPUs (Intel Xeon)."]}